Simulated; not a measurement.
{"material": "perovskite SrTiO₃ with 1 Hf for Ti in 4 formula units, as a (110) film at +2% biaxial strain", "wanted": "its permittivity, soft modes and gap, as a capacitor's dielectric", "series": ["perovskite SrTiO₃ with 1 Hf for Ti in 4 formula units, as a (hkl) film at +2% biaxial strain: the film's plane changes", "perovskite SrTiO₃ with 1 M for Ti in 4 formula units, as a (110) film at +2% biaxial strain: M changes", "perovskite SrTiO₃ with 1 Hf for Ti in 4 formula units, as a (110) film under biaxial strain: the strain changes"], "method": "Plane-wave PAW DFT in VASP 6.6.1 (a patched build, r10), at 0 K and without spin, in a neutral periodic cell, Sr₄Ti₃HfO₁₂. It has a cutoff of 600 eV, mostly the GW potentials, a correction for Pulay stress, and 16 k-points, moved a quarter of a step off Γ. The learned potential PET-MAD searched for distortions from 33 shaken starts, and PBEsol relaxed its lowest 3 minima and went on from the lowest. Each functional relaxed the atoms and the lattice itself, and went on downhill wherever a vibration at Γ was unstable, alone or with a strain, whose stiffness was taken from the learned potential. So only distortions with this cell's period were tried. The film is a bulk cell with no surfaces, which can stretch and shear out of its plane. Its strain is counted from the stress-free cell's lattice in the same functional, made cubic at its own volume, and is positive in tension. Force constants are by central differences: along all 57 directions in PBEsol, and along the soft and polar ones (14 in r²SCAN+rVV10 and 18 in the LDA) in the others, with PBEsol's between the rest. Optical permittivities and Born charges are by perturbation theory, which VASP doesn't have for meta-GGAs. So each permittivity that is labelled r²SCAN+rVV10 has that functional's structure and forces, but PBEsol's optical part and Born charges on that structure. For fields of 1 MV/cm, the atoms are relaxed at fixed strain under the field's forces on their zero-field Born charges, with the symmetry that the field leaves. Gaps are on a finer mesh through Γ. A hybrid's is for the r²SCAN+rVV10 structure, as PBEsol's gap there plus the hybrid's change from it on a coarse mesh. The dielectric-dependent hybrid is PBE0 with its share of exact exchange set to 1 over PBEsol's mean optical permittivity there.", "definitions": "Permittivities are relative and at fixed strain, for one domain with classical ions at 0 K, and have no part from moving walls, hopping defects or carriers. a, b and c are the conventional axes of the ideal perovskite structure, as this cell deforms them. Where it shears them, values along a, b and c are along the three perpendicular directions that lie nearest to them. A mean is a third of the trace. A numerical range is for every force constant being 0.1 eV/Å² stiffer or softer, and a permittivity is given as over a value where a direction that carries a dipole is too flat to resolve. The permittivity between two fields is the change in electric displacement over the change in field, each applied to the relaxed cell. An axis's soft mode is the lowest transverse vibration that gives at least a tenth of the ions' permittivity along it, or else the one that gives most. Where several give about a tenth, a slight change in the forces can change which that is. Even with no strain, a film's plane can split equal vibrations, and so their share. A negative frequency is an imaginary one. A polar distortion is one that allows a polarisation which the ions on their ideal sites wouldn't, and may be only a dopant's off-centring. Shifts are from the nearest ideal sites, less the anions' mean shift. Their polarisation has no part from the electrons, and includes that of the atoms that move around a dopant or vacancy, which isn't ferroelectricity. Space groups hold within 0.012 Å, and coordinations are Hoppe's effective ones. A cell's framework is the bonds of the cations on Ti's sites, up to 1.3 times each one's mean length. The cell counts as its phase while it keeps most of the ideal framework's bonds, gains few others, and keeps roughly its shape, so it may be tilted, distorted, or rebuilt around a dopant.", "known_errors": ["Against measurements, where the first method is judged by marks that were set beforehand. In these checks alone, a cell with any polar distortion counts as having a 1/ε of 0, since none of the measured crystals is ferroelectric.", "1/ε of titanates and KTaO₃ at room temperature, in r²SCAN+rVV10, PBEsol and the LDA: 5 values are off by a mean 46%, 61% and 32%, or with signs −43%, −61% and −12% (mark 20%). That misses. Scored again afterwards, with each polar cell's own permittivity: 5 values are off by a mean 36%, 42% and 32%, or with signs −33%, −41% and −12%.", "1/ε of rutile, titanates and BaZrO₃ under 50 K, in r²SCAN+rVV10, PBEsol and the LDA: 6 values are off by a mean 32%, 49% and 31%, or with signs −27%, −49% and −2.7% (mark 20%). That misses.", "1/ε between undoped oxides or their axes, in r²SCAN+rVV10, PBEsol and the LDA: 20 changes are off by 23%, 24% and 26% of their mean size (mark 50%); the sign is right in 20, 20 and 20 of 20 (mark 80%). That passes. Scored again afterwards, with each polar cell's own permittivity: 20 changes are off by 24%, 26% and 26% of their mean size; the sign is right in 20, 19 and 20 of 20.", "1/ε with doping or alloying, in rutile, perovskites and MgO, where Al in rutile has only a sign, in r²SCAN+rVV10, PBEsol and the LDA: 7 changes are off by 132%, 122% and 136% of their mean size (mark 50%); the sign is right in 8, 5 and 7 of 10 (mark 80%). That misses. Scored again afterwards, with each polar cell's own permittivity: 7 changes are off by 62%, 72% and 63% of their mean size; the sign is right in 8, 6 and 7 of 10.", "Whether a crystal, alloy or strained film is ferroelectric when cold, in r²SCAN+rVV10, PBEsol and the LDA: it's right in 17, 15 and 17 of 19 (mark 80%). That passes.", "Anatase's soft mode under strain, with no measurement on strained rutile, in r²SCAN+rVV10, PBEsol and the LDA: 3 changes are off by 113%, 121% and 62% of their mean size (mark 50%); the sign is right in 3, 3 and 3 of 3 (mark 100%). That misses.", "SrTiO₃'s permittivity between ±1 MV/cm at room temperature, from a fit that is probably extrapolated, and which of two directions in rutile a field lowers more, in r²SCAN+rVV10, PBEsol and the LDA: 1 value is off by 39%, 54% and 17%, or with signs 39%, 54% and 17% (mark 30%); the sign is right in 1, 1 and 1 of 1 (mark 100%). That misses.", "Undoped oxides' soft modes at room temperature, in r²SCAN+rVV10, PBEsol and the LDA: 11 values are off by a mean 17%, 27% and 15%, or with signs −14%, −27% and −9% (mark 15%). That misses.", "Lattice constants from rutile to RuO₂, IrO₂ and SnO₂, in r²SCAN+rVV10, PBEsol and the LDA: 6 changes are off by 10%, 17% and 16% of their mean size (mark 20%); the sign is right in 6, 6 and 6 of 6 (mark 100%). That passes.", "Undoped oxides' lattice constants at room temperature, in r²SCAN+rVV10, PBEsol and the LDA: 12 values are off by a mean 0.2%, 0.3% and 1.2%, or with signs −0.2%, −0.3% and −1.2% (mark 0.5%). That passes.", "Undoped oxides' optical permittivity, which for the first method is PBEsol's on its structure, in r²SCAN+rVV10, PBEsol and the LDA: 7 values are off by a mean 15%, 16% and 15%, or with signs 15%, 16% and 15% (mark 10%). That misses.", "Undoped oxides' gaps, mostly optical ones, in HSE06, the dielectric-dependent hybrid, r²SCAN+rVV10, PBEsol and the LDA: 18 values are off by a mean 8%, 6%, 29%, 42% and 40%, or with signs −2.6%, 3.0%, −29%, −42% and −40% (mark 10%); 11 changes are off by 38%, 20%, 38%, 48% and 43% of their mean size (mark 50%); the sign is right in 10, 11, 10, 9 and 10 of 11 (mark 80%). That passes.", "Undoped SrTiO₃ is slightly ferroelectric here in r²SCAN+rVV10 and PBEsol, but not in the LDA, so a change that undoes this can raise its permittivity. The real crystal isn't polar even when cold, because of its ions' quantum motion, which is left out here.", "A ferroelectric cell's permittivity is that of one frozen domain. So a dopant or strain that makes it more polar can lower it here, and yet raise it at room temperature, by bringing the Curie point nearer. No such permittivity has a check against measurements.", "A finer k-mesh moved a soft mode's force constant by up to 0.1 eV/Å² in rutile, anatase and SrTiO₃, which is about 3% of a permittivity of 100, and 30% of one of 1,000. Equivalent axes can differ by as much. Four cases were repeated whole on finer meshes, which moved their gaps by under 1%.", "In the first 63 repeats in Quantum ESPRESSO, with other potentials, PBEsol's 1/ε differed by a median 3%. Soft crystals differed more: KTaO₃'s permittivity was about 330 here and 2,500 there, and BaO's 109 and 75.", "A doped cell is one arrangement, and not an average over them. So the arrangement, and the cell's shape, can decide the sign of a change, and of a trend with the share.", "The learned potential slightly favours polar forms. Of the first 135 cells that were searched again from another seed, two ended lower, by 1 and 4 meV per formula unit. "], "doubts": ["Some of these results are doubtful; see the notes after them."], "static_permittivity_normal_to_the_film": {"r²SCAN+rVV10": 71.2, "PBEsol": 78.9, "LDA": 116}, "static_permittivity_along_a_b_c": {"r²SCAN+rVV10": [79.5, 68.7, 46.0], "PBEsol": [94.0, 70.2, 48.8], "LDA": [142, 94.0, 51.2]}, "mean_static_permittivity": {"r²SCAN+rVV10": 64.8, "PBEsol": 71.0, "LDA": 95.8}, "principal_static_permittivities": {"r²SCAN+rVV10": [44.0, 68.0, 82.3], "PBEsol": [47.8, 69.8, 95.4], "LDA": [47.9, 93.9, 146]}, "optical_permittivity_along_a_b_c": {"PBEsol on the r²SCAN+rVV10 structure": [5.48, 5.5, 5.34], "PBEsol": [5.46, 5.48, 5.31], "LDA": [5.62, 5.62, 5.43]}, "normal to the film": {"static_permittivity's_numerical_range": {"r²SCAN+rVV10": [67.4, "no upper bound"], "PBEsol": [71.7, "no upper bound"], "LDA": [105, 143]}, "permittivity_between_fields_of_±1_MV_per_cm": {"r²SCAN+rVV10": 136, "PBEsol": 147, "LDA": 172}, "polarisation_gained_in_each_field_uC_per_cm2": {"r²SCAN+rVV10": [17.33, 6.66], "PBEsol": [19.14, 6.72], "LDA": [14.89, 15.31]}, "energy_stored_in_each_field_J_per_cm3": {"r²SCAN+rVV10": [8.52, 3.53], "PBEsol": [7.69, 3.39], "LDA": [4.74, 8.23]}}, "soft_mode_along_a_b_c_per_cm": {"r²SCAN+rVV10": [43, 160, 160], "PBEsol": [38, 154, 56], "LDA": [50, 95, 159]}, "its_share_of_the_ions'_permittivity": {"r²SCAN+rVV10": [0.18, 0.12, 0.17], "PBEsol": [0.32, 0.11, 0.12], "LDA": [0.29, 0.17, 0.12]}, "the_cell's_lowest_and_highest_optical_vibration_per_cm": {"PBEsol": [38, 804]}, "gap_eV": {"r²SCAN+rVV10": 2.77, "PBEsol": 2.43, "LDA": 2.2, "HSE06": 3.91, "dielectric-dependent hybrid": 4.05}, "dielectric-dependent_hybrid's_share_of_exact_exchange": 0.184, "space_group": {"r²SCAN+rVV10": "P1, with a polar distortion", "PBEsol": "P1, with a polar distortion", "LDA": "P1, with a polar distortion"}, "a_b_c_A": {"r²SCAN+rVV10": [3.958, 3.958, 4.025], "PBEsol": [3.949, 3.955, 4.021], "LDA": [3.909, 3.913, 3.981]}, "angles_deg": {"r²SCAN+rVV10": [90.1, 90.1, 91.9], "PBEsol": [90.1, 90.1, 92.0], "LDA": [90.1, 90.1, 92.1]}, "volume_per_formula_unit_A3": {"r²SCAN+rVV10": 63.02, "PBEsol": 62.77, "LDA": 60.86}, "mean_polar_shift_of_Ti_along_a_b_c_A": {"r²SCAN+rVV10": [-0.059, 0.063, 0.1], "PBEsol": [-0.062, 0.069, 0.108], "LDA": [-0.036, 0.048, 0.095]}, "polarisation_of_the_ions'_shifts_by_formal_charges_uC_per_cm2": {"r²SCAN+rVV10": 15.5, "PBEsol": 17.2, "LDA": 13.7}, "mean_angle_at_the_anions_that_join_octahedra_deg": {"r²SCAN+rVV10": 168.0, "PBEsol": 166.4, "LDA": 166.0}, "as_a_film": {"normal_along_a_b_c": [0.71, 0.71, 0.0], "mean_stress_in_the_plane_GPa": {"r²SCAN+rVV10": 5.4, "PBEsol": 5.1, "LDA": 5.5}, "energy_over_the_stress-free_cell_meV_per_formula_unit": {"r²SCAN+rVV10": 41.0, "PBEsol": 37.9, "LDA": 40.1}}, "what_explains_them_in_r²SCAN+rVV10": {"by_element": {"Sr": {"mean_bond_A": 2.759, "shortest_bond_A": 2.553, "coordination": 10.7, "largest_shift_A": 0.14, "mean_PBEsol_born_charge_along_a_b_c_e": [2.51, 2.52, 2.6]}, "Hf": {"mean_bond_A": 2.07, "shortest_bond_A": 2.054, "coordination": 6.0, "largest_shift_A": 0.04, "mean_PBEsol_born_charge_along_a_b_c_e": [6.43, 6.35, 6.37]}, "Ti": {"mean_bond_A": 1.95, "shortest_bond_A": 1.848, "coordination": 5.5, "largest_shift_A": 0.17, "mean_PBEsol_born_charge_along_a_b_c_e": [6.4, 6.44, 5.92]}, "O": {"largest_shift_A": 0.36, "mean_PBEsol_born_charge_along_a_b_c_e": [-2.97, -2.98, -2.88]}}, "framework's_bonds": {"ideal": 24, "lost": 0, "new": 0}, "valence_edge": {"over_the_mean_potential_at_the_oxygen_cores_eV": 122.0, "elements'_shares": {"O": 0.98}}, "conduction_edge": {"over_the_mean_potential_at_the_oxygen_cores_eV": 124.77, "elements'_shares": {"Ti": 0.9, "O": 0.08}}}, "changes": {"from": "perovskite SrTiO₃ with 1 Hf for Ti in 4 formula units, as a (110) film at 0% biaxial strain", "1000 over the static permittivity normal to the film": {"r²SCAN+rVV10": 3.3, "PBEsol": 0.6, "LDA": 2.4, "methods_agree_on_the_sign": "yes"}, "1000 over the mean static permittivity": {"r²SCAN+rVV10": 4.4, "PBEsol": 1.4, "LDA": 2.7, "methods_agree_on_the_sign": "yes"}, "the permittivity between fields of ±1 MV/cm normal to the film": {"r²SCAN+rVV10": -71.0, "PBEsol": -85.0, "LDA": -36.0, "methods_agree_on_the_sign": "yes"}, "the gap, in eV": {"r²SCAN+rVV10": 0.12, "PBEsol": 0.09, "LDA": 0.03, "HSE06": 0.13, "dielectric-dependent hybrid": 0.16, "methods_agree_on_the_sign": "yes"}}, "r²SCAN+rVV10_structure": {"cell_A": [[3.89, 3.891, -0.011], [4.025, -4.025, 0.0], [0.0, 0.0, -8.049]], "fractional_positions": {"Sr": "0.9991 0.9927 0.4886; 0.0038 0.9938 0.0012; 0.4996 0.4993 0.4887; 0.5014 0.4904 0.0059", "Hf": "0.9996 0.4991 0.7497", "Ti": "0.0005 0.4844 0.2506; 0.4998 0.9980 0.7353; 0.5002 0.9864 0.2374", "O": "0.0077 0.5266 0.4941; 0.9926 0.4841 0.0096; 0.2135 0.2023 0.7465; 0.4945 0.9820 0.5041; 0.2612 0.2690 0.2596; 0.5067 0.0254 0.0095; 0.2970 0.7200 0.7679; 0.2398 0.7695 0.2399; 0.6996 0.2846 0.7402; 0.7841 0.7991 0.7584; 0.7614 0.2471 0.2669; 0.7380 0.7464 0.2460"}}, "notes_on_the_results": {"doubts": ["In r²SCAN+rVV10 and PBEsol a vibration that carries a dipole is so soft that the static permittivity normal to the film is uncertain by more than 20%.", "The dopants have one of several orientations to the film, the same at every strain. In the stress-free cell, PBEsol's permittivity is 112 normal to this plane, and 83.7 to 128 over the planes that are equivalent without dopants or distortions.", "In PBEsol and the LDA a field of 1 MV/cm seems to switch the cell to another polarisation or form, which may even lie slightly lower, so the permittivity between the fields includes that jump, and may not be reversible.", "In r²SCAN+rVV10 a field of 1 MV/cm polarises it over 50% more than its static permittivity would, so it's probably driven into or near another form, and may not come back.", "In r²SCAN+rVV10, PBEsol and the LDA the cell is polar, so its permittivity may be a frozen ferroelectric's, and far from that at room temperature."]}, "run_times": ["a search with the learned potential PET-MAD, 2 runs (20 atoms): 65 to 134 s each on 16 vCPUs (AMD EPYC, Intel Xeon).", "PBEsol relaxation in VASP, 7 runs (20 atoms): 143 to 389 s each on 16 vCPUs (AMD EPYC, Intel Xeon).", "PBEsol forces on displaced atoms in VASP, 14 runs (20 atoms): 642 to 1,340 s each on 16 vCPUs (AMD EPYC, Intel Xeon).", "r²SCAN+rVV10 relaxation in VASP, 3 runs (20 atoms): 624 to 1,263 s each on 16 vCPUs (AMD EPYC).", "PBEsol permittivity and Born charges by perturbation theory in VASP, 3 runs (20 atoms): 595 to 805 s each on 16 vCPUs (AMD EPYC).", "r²SCAN+rVV10 forces on displaced atoms in VASP, 15 runs (20 atoms): 571 to 1,258 s each on 16 vCPUs (AMD EPYC, Intel Xeon).", "r²SCAN+rVV10 relaxation under constant forces in VASP, 4 runs (20 atoms): 1,057 to 1,463 s each on 16 vCPUs (AMD EPYC, Intel Xeon).", "r²SCAN+rVV10 levels on a fine mesh in VASP (20 atoms): 461 s on 16 vCPUs (AMD EPYC).", "PBEsol relaxation under constant forces in VASP, 2 runs (20 atoms): 251 to 921 s each on 16 vCPUs (AMD EPYC).", "PBEsol levels on a fine mesh in VASP, 3 runs (20 atoms): 155 to 279 s each on 16 vCPUs (AMD EPYC).", "LDA relaxation in VASP, 2 runs (20 atoms): 350 to 380 s each on 16 vCPUs (AMD EPYC).", "LDA forces on displaced atoms in VASP, 7 runs (20 atoms): 130 to 880 s each on 16 vCPUs (AMD EPYC, Intel Xeon).", "LDA permittivity and Born charges by perturbation theory in VASP (20 atoms): 628 s on 16 vCPUs (AMD EPYC).", "LDA relaxation under constant forces in VASP, 2 runs (20 atoms): 364 to 422 s each on 16 vCPUs (Intel Xeon).", "LDA levels on a fine mesh in VASP (20 atoms): 197 s on 16 vCPUs (AMD EPYC).", "HSE06 single point in VASP, 2 runs (20 atoms): 544 to 609 s each on 32 vCPUs (AMD EPYC).", "dielectric-dependent hybrid single point in VASP (20 atoms): 507 s on 32 vCPUs (AMD EPYC)."]}